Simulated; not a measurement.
{"formula": "PdCr2O6", "space_group": "Pnnm", "property": "lattice thermal conductivity", "of": {"temperature_K": 300}, "method": {"name": "the phonons' Boltzmann equation with three-phonon, four-phonon and isotope scattering but none by spins, and wave-like tunnelling between branches, on forces from r²SCAN+U", "program": "The DFT code, phono3py 4.13 and FourPhonon 1.3, with our own scripts for the force constants", "known_error": "In our test of r²SCAN near 300 K on 44 crystals that are bonded in three dimensions, it lay typically 13% above single crystals' measured values and 50% above polycrystals', and one in ten was off by a factor of 2. None of those was a metal or a magnet, or held hydrogen."}, "notes": ["The conductivity is a mean over directions, for the perfect lattice as it is at 0 K, whether or not that survives to this temperature.", "The force constants were fitted to the forces in 78 randomly displaced supercells, with Born charges found by perturbation theory with PBEsol+U, on the crystal as relaxed in that, with a U of 2.8 eV on Cr.", "The forces are those of the antiferromagnetic state that was calculated, at 0 K. Heat that the spins carry is left out, and so is their scattering of phonons. That scattering would lower the lattice's part, above all where the spins are disordered. In our test at 300 K, MnF₂, MnO and MnTe, and NiO and Fe₂O₃ with a U, came out at 0.7 to 1.4 times their measured conductivities, but Cr₂O₃ at 3.4 times.", "The strongest bonds set the cubic forces' share, which says little of a loosely held atom.", "The carriers' medians are weighted by the heat that each mode carries, and that of the free path needn't be the product of the other two. These medians follow whichever modes still carry the heat, so more scattering can raise them.", "Branches are counted from the lowest at each wavevector.", "The phonons' mesh has 405 wavevectors, and a listed mode's share of the heat is that of all its equivalent wavevectors together. The modes nearest Γ also stand for the longer waves that the mesh misses, so their shares, and those of the lowest frequencies, depend on the mesh.", "Tunnelling between branches is in the conductivity, and is left out of the shares of the heat and of the medians.", "The grains' walls are taken to scatter every phonon. The values by axis within one grain include tunnelling.", "The crystal is taken as perfectly ordered, and any mixing of its elements on one kind of site, as in a solid solution, would usually lower the conductivity, and greatly if their masses differ widely.", "An element's sites are numbered in the order in which the structure lists them.", "The heat capacity and the diffusivity too are the vibrations' alone.", "Wavevectors q are in the reciprocal axes of the conventional cell.", "The remaining notes are on the crystal's structure and ground state.", "r²SCAN+U can choose the wrong magnetic order, or give one to a crystal that really has none."], "values": {"conductivity_W_per_m_K": 30, "conductivity_by_axis_W_per_m_K": {"a": 19, "b": 37, "c": 33}, "isotopically_pure_conductivity_W_per_m_K": 30, "conductivity_in_100_nm_grains_W_per_m_K": 15, "conductivity_by_axis_within_one_100_nm_grain_W_per_m_K": {"a": 9.0, "b": 19, "c": 16}, "frequency_below_which_heat_is_carried_in_100_nm_grains_cm-1": {"50%": 128, "90%": 278}, "percent_of_heat_by_the_lowest_three_branches_in_100_nm_grains": 56, "lattice_thermal_diffusivity_mm2_per_s": 10, "isochoric_heat_capacity_MJ_per_m3_K": 2.87, "heat_carriers": {"median_free_path_nm": 100, "median_speed_km_per_s": 3.9, "median_lifetime_ps": 22, "percent_of_heat_capacity_that_carries_half_the_heat": 1.2}, "frequency_below_which_heat_is_carried_cm-1": {"50%": 87, "90%": 217}, "percent_of_heat_by_frequency_cm-1": {"0 to 50": 20, "50 to 100": 37, "100 to 150": 22, "150 to 200": 9, "200 to 250": 5, "250 to 300": 3, "over 300": 4}, "percent_of_heat_by_branch": {"1": 25, "2": 24, "3": 24, "4": 5, "5": 7, "6": 2, "7 to 54": 12}, "modes_that_carry_the_most_heat": [{"branch": 3, "at": "q = (0, 0, 1/5)", "equivalent_wavevectors": 2, "frequency_cm-1": 67, "speed_km_per_s": 8.0, "lifetime_ps": 66, "percent_of_heat": 3.1}, {"branch": 2, "at": "q = (0, 1/9, 0)", "equivalent_wavevectors": 2, "frequency_cm-1": 33, "speed_km_per_s": 4.5, "lifetime_ps": 240, "percent_of_heat": 3.0}, {"branch": 1, "at": "q = (1/9, 1/9, 0)", "equivalent_wavevectors": 4, "frequency_cm-1": 41, "speed_km_per_s": 3.7, "lifetime_ps": 170, "percent_of_heat": 2.8}, {"branch": 2, "at": "q = (0, 0, 1/5)", "equivalent_wavevectors": 2, "frequency_cm-1": 36, "speed_km_per_s": 4.4, "lifetime_ps": 180, "percent_of_heat": 2.5}, {"branch": 3, "at": "q = (1/9, 0, 0)", "equivalent_wavevectors": 2, "frequency_cm-1": 47, "speed_km_per_s": 5.5, "lifetime_ps": 110, "percent_of_heat": 2.4}, {"branch": 3, "at": "q = (0, 1/9, 1/5)", "equivalent_wavevectors": 4, "frequency_cm-1": 87, "speed_km_per_s": 7.7, "lifetime_ps": 34, "percent_of_heat": 2.4}, {"branch": 1, "at": "q = (1/9, 1/9, 1/5)", "equivalent_wavevectors": 8, "frequency_cm-1": 46, "speed_km_per_s": 3.7, "lifetime_ps": 78, "percent_of_heat": 2.3}, {"branch": 3, "at": "q = (0, 1/9, 0)", "equivalent_wavevectors": 2, "frequency_cm-1": 59, "speed_km_per_s": 8.0, "lifetime_ps": 56, "percent_of_heat": 2.2}], "heat_capacity_weighted_anharmonic_linewidth_percent_of_frequency": 0.65, "cubic_forces_at_classical_thermal_displacements_percent_of_harmonic": 13, "four_phonon_percent_of_heat_carrying_phonons_scattering": 2, "tunnelling_percent_of_conductivity": 1}, "structure": {"cell": {"a": 4.496, "b": 5.086, "c": 8.097}, "sites": [["Pd", "2a", 0, 0, 0], ["Cr", "4f", 0, 0.5, 0.1884], ["O", "4g", 0.1988, 0.3447, 0], ["O", "8h", 0.2382, 0.8257, 0.1751]], "relaxed_in": "r²SCAN+U (U = 1 eV on Cr)", "starting_structure": "a calculated one from the Alexandria database"}, "ground_state": {"method": "r²SCAN+U", "program": "dft", "energy_above_hull_meV_per_atom": 54, "magnetic_order": "antiferromagnetic"}, "notes_on_the_results": {"notes": ["The conductivity would be 2% higher without four-phonon scattering, and unchanged in the relaxation-time approximation.", "Our own correction for the longest sound waves, which phono3py's mesh samples poorly, gives 14% of the conductivity.", "By the fitted force constants, the lowest optical mode at Γ is 132 cm⁻¹, moving the atoms mostly along a, with 53% of its kinetic energy on Cr and 47% on O (44% on O2); and the lowest mode of the waves that double the cell, at q = (0, 0, 1/2), is 73 cm⁻¹, moving the atoms mostly along a, with 37% of its kinetic energy on Cr, 32% on Pd and 31% on O (24% on O2). A mode can be low because its atoms are heavy, so these shares needn't show which atom is held most loosely.", "A separate calculation of its harmonic spectrum, by frozen waves, found no imaginary mode at its own wavevectors.", "The remaining notes are on the crystal's structure and ground state.", "In our tests on oxides of tetravalent or pentavalent Cr, so narrow a gap in r²SCAN with a U was typically a quarter of HSE06's. So it may be several times too narrow, though the only one that we could set against measurement was too wide."]}, "run_times": {"this_property": ["Drawing of randomly displaced supercells: 2 s on 4 vCPUs (AMD EPYC).", "r²SCAN+U single point, 82 runs (spin-polarised): from 17 s (54 atoms, 12 k-points) to 2.7 min (90 atoms, 3×3×3 k-mesh) on 16 vCPUs, summing to 63 min.", "PBEsol+U single point, 6 runs (18 atoms, spin-polarised): from 12 s (36 k-points, light settings) to 56 s (216 k-points) on 4 vCPUs (AMD EPYC), summing to 2.8 min.", "PBEsol+U search for the lowest filling of the orbitals, 2 runs (18 atoms, 18 k-points, spin-polarised, light settings): 10 to 22 s each on 4 vCPUs (AMD EPYC).", "PBEsol+U relaxation (18 atoms, 108 k-points, spin-polarised, 5 steps): 23 s on 16 vCPUs (AMD EPYC).", "PBEsol+U single point with band energies, 3 runs (18 atoms, 216 k-points, spin-polarised): from 17 s (bands at 22 k-points) to 30 s (bands at 152 k-points) on 16 vCPUs (AMD EPYC), summing to 64 s.", "PBEsol+U DFPT permittivity and Born charges with their ground state (18 atoms, 216 k-points, further k-points of its own for the field's response, spin-polarised): 66 s on 16 vCPUs (AMD EPYC).", "phono3py and FourPhonon, phonon Boltzmann transport with three-phonon scattering and randomly sampled four-phonon processes, after a fit of force constants to given forces (18 atoms, 405 three-phonon q-points): 2.6 min on 16 vCPUs (AMD EPYC).", "Together these used 18 vCPU-hours."]}}